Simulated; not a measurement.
{"formula": "NaNiO2", "space_group": "C2/m", "property": "relaxed structure and ground state", "method": {"name": "PBE+U (U = 6.2 eV on Ni)", "program": "dft", "in_general": "The crystal is relaxed with density functional theory in a plane-wave PAW code, using PBE+U, with spin. That is PBE, a GGA functional, with Dudarev's U of 2.4 eV on V, 2.8 eV on Cr, 3.9 eV on Mn, 3.5 eV on Fe, 3.32 eV on Co, 6.2 eV on Ni, 4.38 eV on Mo and 6.2 eV on W. DFT starts from a learned potential's guess (PET-MAD or PET-OMat) where that lies near the starting structure, and from the starting structure too where the guess goes far. A few collinear magnetic orders are tried wherever a moment survives, and the relaxation keeps the starting symmetry unless such an order, or an order of the orbitals, lowers it. All this is at 0 K, for perfectly ordered crystals, without zero-point energy, spin–orbit coupling or long-range dispersion forces. Each U acts on the metal's d orbitals, made orthogonal to its neighbours' orbitals. The values are those that Wang et al. use (2021, Sci. Rep. 11, 15496), but we refitted V's, Cr's and Fe's to measured enthalpies, since theirs act on other orbitals and are too strong on these. With a U the d electrons can settle in several states. So where a magnetic ion's electrons have a choice of orbitals, or a magnet has little or no gap, the DFT code searches for the lowest state within the cell. Where its orbitals have less symmetry than the crystal, the atoms are free to follow.", "caveats": ["The reference energies of O₂, F₂, Cl₂ and each metal with a U, and most values of U, were fitted to measured formation enthalpies, which may have included this crystal's."]}, "caution": "Some of these results are doubtful; see the notes after them.", "values": {"volume_Å3_per_atom": 10.49, "density_g_per_cm3": 4.5, "formation_energy_eV_per_atom": -1.253, "band_gap_eV": 0.33, "least_direct_gap_eV": 0.56, "magnetic_order": "antiferromagnetic", "net_spin_moment_μB_per_formula_unit": 0.0, "largest_atomic_spin_moment_μB": 1.23}, "structure": {"cell": {"a": 5.46, "b": 2.91, "c": 5.67, "beta": 111.26}, "sites": [["Na", "2a", 0, 0, 0], ["Ni", "2d", 0, 0.5, 0.5], ["O", "4i", 0.2126, 0, 0.6993]], "relaxed_in": "PBE+U (U = 6.2 eV on Ni)", "starting_structure": "a measured one from the Crystallography Open Database", "before_relaxation": {"space_group": "C2/m", "cell": {"a": 5.33, "b": 2.86, "c": 5.59, "beta": 110.5}, "sites": [["Na", "2a", 0, 0, 0], ["Ni", "2d", 0, 0.5, 0.5], ["O", "4i", 0.222, 0, 0.705]]}}, "measured": ["Measured at an unlisted temperature: a = 5.330 Å, b = 2.860 Å, c = 5.590 Å and β = 110.50° (Dyer et al., Journal of the American Chemical Society 76, 1499, 1954; COD 4124638). The relaxed volume is 5.2% larger. In the measured cell, the relaxed fractional coordinates put every atom within 0.05 Å of its measured place."], "notes_on_the_results": {"notes": ["Relaxed NaNiO₂: space group C2/m, 4 atoms in the primitive cell, 10.49 Å³ per atom, 4.50 g/cm³", "Neighbours: Na has 6 O (4 at 2.35 and 2 at 2.39 Å) [NaO₆ octahedron, angles 76 to 104°]. Ni has 6 O (4 at 1.95 and 2 at 2.24 Å) [NiO₆ octahedron, uneven bonds, angles 83 to 97°]. O has 3 Ni (2 at 1.95 and 1 at 2.24 Å, the nearest two 97° apart) and 3 Na (2 at 2.35 and 1 at 2.39 Å). The shortest Na–Na distance is 2.91 Å, Ni–Ni 2.91 Å and Na–Ni 3.14 Å.", "Formation energy: −1.253 eV per atom, from bcc Na (space group Im-3m), Ni's fitted energy and O₂'s fitted energy.", "Magnetism: antiferromagnetic, with no net moment. Spins are parallel out to 2.91 Å, and opposed in all of the Ni–Ni pairs at 3.09 Å. The spins form alternating (100) layers, 2.5 Å apart. The moments within atomic spheres, whose radii are about 0.4 of each atom's shortest bond and so grow with it, are Ni ±1.23, O ±0.22 μB.", "This is the lowest state found from 11 collinear starts. On the structure relaxed from parallel spins, rougher runs with fewer k-points give the states these energies in meV per Ni, by the share of Ni–Ni pairs that are opposed: this order (none at 2.92 Å, all at 3.09 Å and all at 5.53 Å), −0.4; parallel, 0; none at 2.92 Å, all at 3.09 Å and none at 5.53 Å, +1.1; none at 2.92 Å, none at 3.09 Å and all at 5.53 Å, +2.2; all at 2.92 Å, half at 3.09 Å and half at 5.53 Å, +16.9. With each relaxed and with the full k-points, this state lies 1.1 meV per Ni below parallel spins. The list leaves out further states, from +8.5 up. In the list, the state at 0 is a metal.", "Occupations of the d shells' natural orbitals, out of 1 for each spin, with U = 6.2 eV on Ni: Ni, majority 1.00 × 3, 0.99, 0.74 and minority 1.00 × 3, 0.30, 0.17.", "These electrons may settle in several states, and this is the lowest that a search found in this cell.", "Band gap (PBE+U): 0.33 eV, indirect. The least direct gap is 0.56 eV. That is in the zone of the magnetic cell, which is twice as large as the crystal's primitive cell and folds its bands."]}, "run_times": {"this_calculation": ["PBE+U single point, 19 runs: from 4 s (4 atoms, 240 k-points, spin-polarised) to 11 s (8 atoms, 250 k-points, spin-polarised, light settings) on 4 vCPUs (AMD EPYC), summing to 2.2 min.", "PBE+U single point, 3 runs (spin-polarised): from 6 s (16 atoms, 128 k-points, light settings) to 21 s (8 atoms, 2,592 k-points) on 16 vCPUs, summing to 33 s.", "PBE+U search for the lowest filling of the orbitals, 2 runs (spin-polarised, light settings): 2 s (8 atoms, 45 k-points) and 5 s (4 atoms, 64 k-points) on 4 vCPUs (AMD EPYC).", "PBE+U relaxation (4 atoms, 500 k-points, spin-polarised, 7 steps): 10 s on 4 vCPUs (AMD EPYC).", "PBE+U relaxation, 3 runs (spin-polarised): from 24 s (4 atoms, 882 k-points, 6 steps) to 36 s (8 atoms, 2,592 k-points, 6 steps) on 16 vCPUs, summing to 85 s.", "PBE+U single point with band energies, 3 runs (8 atoms, 2,592 k-points, spin-polarised): from 11 s (bands at 30 k-points) to 26 s (bands at 31 k-points) on 16 vCPUs (AMD EPYC), summing to 57 s.", "Together these used 57 vCPU-minutes."]}}